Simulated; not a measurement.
{"series": "P adatoms on faces of Co", "what_changes": "the face", "about": "These values are gathered from the members' own records, and the series may have further members that aren't given here. A pair of members is compared in the methods that have both. The methods disagree on it if two put it in opposite orders, each by more than any stated margin, and it's otherwise too close to tell if one is within that margin. Signs are counted likewise. A percentage is null where the mean size is within the margin. Agreement between methods doesn't show that they're right.", "quantities": [{"quantity": "barrier for hopping, in the easiest direction, in eV", "methods_and_checks": ["Plane-wave PAW in the DFT code. Sites and paths were searched on a learned potential that was corrected to each member's first method, and were converged in every semilocal one, while any hybrid's values are single points. A barrier for hopping is the highest saddle on the lowest route that was found from the adatom's lowest site to a copy of it, less that site's energy. On flat faces, mostly of metals, r²SCAN+rVV10's barriers have a median error of 26% against 87 measurements, which misses our mark of 20%."], "members": [{"member": "Co(0001)", "note": "Its own record lists a doubt.", "RPBE": 0.136, "r²SCAN+rVV10": 0.092}, {"member": "Co(10-10)", "RPBE": 0.464, "r²SCAN+rVV10": 0.412}, {"member": "fcc Co(100)", "note": "Its own record lists a doubt.", "RPBE": 1.003, "r²SCAN+rVV10": 1.047}, {"member": "fcc Co(111)", "note": "Its own record lists a doubt.", "RPBE": 0.105, "r²SCAN+rVV10": 0.146}], "agreement": {"margin": 0.02, "r²SCAN+rVV10 against RPBE": {"on_each_member's_sign": {"agree": 4, "disagree": 0}, "on_each_pair's_order": {"agree": 5, "disagree": 1}, "mean_difference": -0.00275, "mean_absolute_difference_as_percent_of_the_mean_size": 10.6, "mean_absolute_difference_in_changes_between_members_as_percent_of_their_mean_size": 12.3}}}, {"quantity": "adsorption energy, in eV", "methods_and_checks": ["Plane-wave PAW in the DFT code. Sites and paths were searched on a learned potential that was corrected to each member's first method, and were converged in every semilocal one, while any hybrid's values are single points. An adsorption energy is from the clean slab and the free atom, and is negative where the atom binds. Against 26 measured adsorption energies of metal atoms, nearly all on metals, r²SCAN+rVV10's median error is 26% (0.53 eV; always guessing the measured median gives 15%), and it binds too strongly in 21. That misses our mark of 10%."], "members": [{"member": "Co(0001)", "note": "Its own record lists a doubt.", "RPBE": -4.304, "r²SCAN+rVV10": -4.773}, {"member": "Co(10-10)", "RPBE": -4.819, "r²SCAN+rVV10": -5.195}, {"member": "fcc Co(100)", "note": "Its own record lists a doubt.", "RPBE": -4.915, "r²SCAN+rVV10": -5.285}, {"member": "fcc Co(111)", "note": "Its own record lists a doubt.", "RPBE": -4.28, "r²SCAN+rVV10": -4.94}], "agreement": {"margin": 0.02, "r²SCAN+rVV10 against RPBE": {"on_each_member's_sign": {"agree": 4, "disagree": 0}, "on_each_pair's_order": {"agree": 5, "disagree": 1}, "mean_difference": -0.469, "mean_absolute_difference_as_percent_of_the_mean_size": 10.2, "mean_absolute_difference_in_changes_between_members_as_percent_of_their_mean_size": 39.8}}}]}